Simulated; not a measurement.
{"formula": "Ag2SeF6", "space_group": "C2/m", "property": "spin–orbit splittings at the band edges", "method": {"name": "r²SCAN with spin–orbit coupling", "program": "dft", "known_error": "In our tests on 11 semiconductors with no atom heavier than tellurium, r²SCAN's split-off energies were typically 5% under the measured ones (in Carrier and Wei, arXiv:cond-mat/0403409), while its gaps are usually too narrow, and its spin splittings have had only one test against measurement (Sakano et al., arXiv:1205.3005)."}, "notes": ["The bands, and so the gap, were made self-consistent with spin–orbit coupling, with no atom moved.", "The crystal has an inversion, which with time reversal keeps every level twofold, so no band's spins are split.", "Coordinates of k are in the reciprocal axes of the conventional cell.", "The remaining notes are on the crystal's structure and ground state.", "r²SCAN puts Cu's and Ag's filled d levels too high, so such a compound's gap is typically 1 to 2 eV too narrow, and can close."], "structure": {"cell": {"a": 6.747, "b": 7.323, "c": 5.803, "beta": 113.77}, "sites": [["Ag", "4i", 0.3525, 0, 0.6293], ["Se", "2a", 0, 0, 0], ["F", "4i", 0.2938, 0, 0.0199], ["F", "8j", 0.0867, 0.1786, 0.2724]], "relaxed_in": "r²SCAN", "starting_structure": "a calculated one from the Alexandria database"}, "values": {"r²SCAN_gap_without_the_coupling_eV": 2.74, "r²SCAN_gap_with_the_coupling_eV": 2.7, "valence_top_at": "zone-boundary point k = (1, 0, −0.5)", "conduction_bottom_at": "zone-boundary point k = (0, 0, 0.5)", "valence_spin_splitting_meV": 0, "valence_spin_splitting_coefficient_α_eV_Å": 0, "conduction_spin_splitting_meV": 0, "conduction_spin_splitting_coefficient_α_eV_Å": 0}, "ground_state": {"method": "r²SCAN", "program": "dft", "energy_above_hull_meV_per_atom": 56, "magnetic_order": "none"}, "notes_on_the_results": {"notes": ["Without the coupling, neither edge is a threefold level that lies clear of the other bands, so no split-off energy is given."]}, "run_times": {"this_property": ["r²SCAN+SOC single point with band energies (9 atoms, 100 k-points, with a search for the band edges over many further k-points): 10 s on 16 vCPUs (AMD EPYC)."]}}